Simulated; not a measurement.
{"formula": "BaCa2GeBr8", "space_group": "P2/m", "property": "relaxed structure and formation energy", "method": {"name": "r²SCAN+rVV10", "program": "dft"}, "notes": ["A learned potential took the relaxation's first steps, and DFT finished it. No distortion of lower symmetry was looked for, except any that an order of spins or orbitals brings, so the crystal may be unstable against one.", "The hull is built from a list of measured and predicted phases of these elements, in the same method. Most of those were relaxed by a learned potential and then loosely by DFT, which in a few left the potential's cell as it was.", "A label such as Br1 counts that element's sites, in the structure's order.", "The formation energy is relative to bcc Ba, fcc Ca, diamond Ge and solid Br₂.", "Our list of phases has no other structure of this formula, so none was compared.", "The gap of a halide in r²SCAN+rVV10 is typically 25 to 35% too narrow, by our tests."], "values": {"formation_energy_eV_per_atom": -1.863, "energy_above_hull_meV_per_atom": 66, "cohesive_energy_eV_per_atom": 3.74, "band_gap_eV": 3.4, "gap_is_direct": true, "least_direct_gap_eV": 3.4, "density_g_per_cm3": 3.81, "volume_Å3_per_atom": 33.76, "magnetic_order": "none", "dimensions_of_bonding": 3, "is_polar": false, "nearest_neighbours_Å": {"Ge–Br": 2.79, "Ca–Br": 2.89, "Ba–Br": 3.16}, "neighbours": {"Ba": "6 Br (2 at 3.16 and 4 at 3.17 Å) [BaBr₆ octahedron, angles 78 to 102°]", "Ca": "6 Br (2 at 2.89, 2 at 2.91 and 2 at 2.92 Å) [CaBr₆ octahedron, angles 75 to 99°]", "Ge": "6 Br (4 at 2.79 and 2 at 2.88 Å) [GeBr₆ octahedron]", "Br1": "2 Ca at 2.91 Å and 1 Ba at 3.16 Å", "Br2": "1 Ge at 2.88 Å and 2 Ca at 2.92 Å", "Br3": "1 Ge at 2.79 Å, 1 Ca at 2.89 Å and 1 Ba at 3.17 Å"}, "lowest_mixture_of_other_formulas": [{"formula": "CaBr2", "space_group": "R-3m", "share_of_atoms": 0.5, "formation_energy_eV_per_atom": -2.298, "structure_is_from": "Alexandria"}, {"formula": "BaBr2", "space_group": "Pnma", "share_of_atoms": 0.25, "formation_energy_eV_per_atom": -2.556, "structure_is_from": "the Materials Project"}, {"formula": "GeBr2", "space_group": "P2_1/c", "share_of_atoms": 0.25, "formation_energy_eV_per_atom": -0.563, "structure_is_from": "the Materials Project"}], "energy_above_that_mixture_meV_per_atom": 66}, "structure": {"cell": {"a": 6.633, "b": 8.833, "c": 6.915, "beta": 90.48}, "sites": [["Ba", "1a", 0, 0, 0], ["Ca", "2l", 0.5, 0.261, 0.5], ["Ge", "1b", 0, 0.5, 0], ["Br", "2m", 0.2649, 0, 0.6229], ["Br", "2n", 0.248, 0.5, 0.6604], ["Br", "4o", 0.2549, 0.2787, 0.1541]], "relaxed_in": "r²SCAN+rVV10", "before_relaxation": {"source": "a calculated one from the Alexandria database", "space_group": "P2/m", "cell": {"a": 6.796, "b": 9.002, "c": 7.056, "beta": 90.47}, "sites": [["Ba", "1a", 0, 0, 0], ["Ca", "2l", 0.5, 0.2613, 0.5], ["Ge", "1b", 0, 0.5, 0], ["Br", "2m", 0.2798, 0, 0.6365], ["Br", "2n", 0.2622, 0.5, 0.6705], ["Br", "4o", 0.2405, 0.2785, 0.1658]]}}, "notes_on_the_results": {"notes": ["Through its 6 Br, Ba shares edges with 2 Ge, and corners with 8 Ca. Through its 6 Br, Ca shares edges with 2 Ca, and corners with 4 Ba and 4 Ge. Through its 6 Br, Ge shares edges with 2 Ba, and corners with 8 Ca.", "The CaBr₂ in the mixture lies 7 meV per atom below a measured form, which is in space group Pnnm (COD 4031227).", "No moments survive from a start with parallel spins.", "The band gap is direct, at the zone-boundary point k = (0.5, 0.5, 0). Here k is in the reciprocal axes of the conventional cell."], "on_the_method": {"known_error": "On compounds with a large volume per atom in our tests, it missed measured formation enthalpies by 0.06 eV per atom and volumes by 1.7% on average. Its competing phases and elements may have used any of our builds. Put on one zero, their energies agreed within 0.13 meV per atom in nine of ten, but about one magnetic run in fifty ended in another state."}}, "run_times": {"relaxation_and_ground_state": ["The learned potential PET-MAD, first guess at the structure, which DFT may not use (12 atoms): 11 s on 4 vCPUs (AMD EPYC).", "r²SCAN+rVV10 single point (12 atoms, 24 k-points, spin-polarised): 23 s on 4 vCPUs (Intel Xeon).", "r²SCAN+rVV10 single point (12 atoms, 96 k-points): 7 s on 16 vCPUs (Intel Xeon).", "r²SCAN+rVV10 relaxation (12 atoms, 24 k-points, 5 steps): 7 s on 16 vCPUs (Intel Xeon).", "r²SCAN+rVV10 single point with band energies (12 atoms, 24 k-points, bands at 69 k-points): 14 s on 16 vCPUs (Intel Xeon).", "r²SCAN+rVV10 single point with band energies (12 atoms, 24 k-points, bands at 15 k-points): 21 s on 4 vCPUs (Intel Xeon).", "Together these used 11 vCPU-minutes."]}}